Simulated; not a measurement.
{"formula": "K2Li2SiO4", "space_group": "P-1", "property": "electric field gradients and quadrupole couplings", "method": {"name": "r²SCAN", "program": "dft", "known_error": "In our tests on 74 crystals, 83 quadrupole couplings of various elements lay typically 10% from the measured ones, and within 25% four times in five, though small ones can be far off."}, "notes": ["The gradients are for atoms at rest. Vzz is the tensor's principal value of largest size. A coupling is the size of eQVzz/h, for the isotope's tabulated quadrupole moment Q (Stone, IAEA, INDC(NDS)-0833, 2021). A site's number counts its element's sites in the structure's order.", "The remaining notes are on the crystal's structure and ground state.", "The gap in r²SCAN is typically 20 to 30% too narrow, by our tests."], "structure": {"cell": {"a": 5.371, "b": 5.559, "c": 8.338, "alpha": 83.03, "beta": 73.35, "gamma": 83.74}, "sites": [["K", "2i", 0.023, 0.1508, 0.2596], ["K", "2i", 0.2884, 0.7267, 0.0243], ["Li", "2i", 0.1962, 0.5955, 0.419], ["Li", "2i", 0.4254, 0.1873, 0.4378], ["Si", "2i", 0.351, 0.3104, 0.7312], ["O", "2i", 0.1337, 0.3587, 0.622], ["O", "2i", 0.2267, 0.1999, 0.9222], ["O", "2i", 0.4092, 0.8709, 0.3784], ["O", "2i", 0.4904, 0.5602, 0.729]], "relaxed_in": "r²SCAN", "starting_structure": "a guess, made by putting other elements into another crystal's structure, and relaxing or resizing it with learned potentials"}, "values": {"sites": {"K1": {"Vzz_1e21_V_per_m2": 1.32, "asymmetry": 0.6, "isotope": "39K", "quadrupole_coupling_size_MHz": 1.93, "highest_NQR_line_MHz": 1.02}, "K2": {"Vzz_1e21_V_per_m2": -1.6, "asymmetry": 0.63, "isotope": "39K", "quadrupole_coupling_size_MHz": 2.33, "highest_NQR_line_MHz": 1.24}, "Li1": {"Vzz_1e21_V_per_m2": 0.153, "asymmetry": 0.41, "Vzz_axis": "at 84° to its shortest bond (to O)", "isotope": "7Li", "quadrupole_coupling_size_MHz": 0.148, "highest_NQR_line_MHz": 0.076}, "Li2": {"Vzz_1e21_V_per_m2": 0.25, "asymmetry": 0.62, "Vzz_axis": "at 84° to its shortest bond (to O)", "isotope": "7Li", "quadrupole_coupling_size_MHz": 0.24, "highest_NQR_line_MHz": 0.128}, "Si": {"Vzz_1e21_V_per_m2": -2.05, "asymmetry": 0.77}, "O1": {"Vzz_1e21_V_per_m2": 4.12, "asymmetry": 0.37, "isotope": "17O", "quadrupole_coupling_size_MHz": 2.55, "highest_NQR_line_MHz": 0.745}, "O2": {"Vzz_1e21_V_per_m2": 3.8, "asymmetry": 0.27, "isotope": "17O", "quadrupole_coupling_size_MHz": 2.35, "highest_NQR_line_MHz": 0.695}, "O3": {"Vzz_1e21_V_per_m2": 4.53, "asymmetry": 0.01, "isotope": "17O", "quadrupole_coupling_size_MHz": 2.8, "highest_NQR_line_MHz": 0.841}, "O4": {"Vzz_1e21_V_per_m2": 4.38, "asymmetry": 0.53, "isotope": "17O", "quadrupole_coupling_size_MHz": 2.71, "highest_NQR_line_MHz": 0.776}}}, "ground_state": {"method": "r²SCAN", "program": "dft", "energy_above_hull_meV_per_atom": 0, "magnetic_order": "none"}, "run_times": {"this_property": ["r²SCAN single point with electric field gradients (18 atoms, 196 k-points): 15 s on 16 vCPUs (Intel Xeon)."]}}